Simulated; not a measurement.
{"material": "amorphous Al₉₁Y₉ oxide", "family": "amorphous high-κ oxides", "design": {"base": "Al", "second": "Y", "second_percent": 9, "third": null, "third_percent": 0, "fourth": null, "fourth_percent": 0, "nitrogen": 0}, "nominal_atomic_percent": {"Al": 36.4, "O": 60.0, "Y": 3.6}, "method": "One cell of this glass, which learned potentials quenched from the melt and DFT then relaxed. One cell's values scatter about the glass's. Springs kept the hot anions from pairing. So fast a quench leaves more disorder than a real glass has, and the composition may really crystallise or unmix. VASP then calculated the cells in r²SCAN+rVV10 at one k-point, without spin. A cell counts as relaxed if no force is over 0.15 eV/Å. A learned potential proposes how the ions follow a strain or a field, and directions in which it slides are pinned. That can leave one cell's modulus a fifth too high. The moduli are Voigt's averages, an upper bound. Neighbours are counted within 1.32 times the cation's usual distance to its three nearest anions, and their means are over the cations. The mean bond length averages each kind of bond's median. The formation energy is from the elements' crystals and molecules, whose runs had their own cutoff and k-meshes, with no correction. The electrons' responses are plain r²SCAN's. The spectrum is of independent electrons on a finer mesh, with the empty bands raised by HSE06's shift. Tauc's line is fitted where α is 30,000 to 200,000 per cm, and no gap is given where it ends well below the cells' lowest transitions. The index is at 633 nm, from ε∞ in a finite field, with that spectrum's dispersion.", "check_against_measurements": {"summary": "Against measurements on dense films and bulk glasses of oxides and oxynitrides, this method's mean error, and its root-mean-square error in a change, were: density 1% low and 5% (45 cases); Young's modulus 18% low and 21% (29 cases); index 1% high and 3% (34 cases); dielectric constant κ 3% low and 37% (76 cases); Tauc gap 13% low and 23% (31 cases, and 1 with no value). Over amorphous materials of all sorts, they were 1% high and 2% for 50 bond lengths, and 1% high and 13% for 53 coordination numbers. No formation energy or thermal conductivity was compared.", "properties": {"density": {"bar": "met", "least_change_taken_as_resolved": "12%"}, "Young's modulus": {"bar": "missed, with an error in a change of 21% (23% among films), against a bar of 11% and 64% for predicting no change", "least_change_taken_as_resolved": "26%"}, "refractive index": {"bar": "missed, with an error in a change of 4.1% among films, against a bar of 3.5% and 19% for predicting no change", "least_change_taken_as_resolved": "7%"}, "dielectric constant κ": {"bar": "missed, with an error in a change of 37% (45% among films), against a bar of 15% and 90% for predicting no change", "least_change_taken_as_resolved": "57%"}, "Tauc gap": {"bar": "missed, with an error in a change of 23%, against a bar of 9% and 39% for predicting no change", "least_change_taken_as_resolved": "26%"}, "mean bond length": {"bar": "missed, with an error in a change of 2.7% among films, against a bar of 2% and 22% for predicting no change", "least_change_taken_as_resolved": "4%"}, "mean coordination number": {"bar": "missed, with an error in a change of 13% (15% among films), against a bar of 10% and 69% for predicting no change", "least_change_taken_as_resolved": "17%"}}}, "atoms_in_the_cell": {"Al": 36, "O": 60, "Y": 4}, "density_g_per_cm3": 3.329, "youngs_modulus_gpa": 141.017, "mean_coordination": 4.775, "mean_bond_length_angstrom": 1.872, "formation_energy_ev_per_atom": -3.277, "static_dielectric_constant": 9.117, "refractive_index": 1.694, "tauc_gap_ev": 5.847, "bulk_modulus_gpa": 105.948, "shear_modulus_gpa": 55.164, "electronic_dielectric_constant": 2.823, "hse06_gap_between_levels_at_gamma_ev": 5.549, "failures": [], "structure_from_the_learned_potential": {"cubic_cell_side_angstrom": 10.466, "positions_angstrom": {"Al": [[2.272, 8.505, 0.471], [7.223, 5.994, 6.378], [7.182, 4.904, 8.871], [8.339, 4.102, 0.964], [0.829, 4.818, 3.099], [2.381, 10.334, 8.438], [8.62, 9.963, 3.59], [2.945, 1.471, 4.336], [3.763, 4.501, 3.716], [3.936, 3.289, 6.318], [3.404, 8.794, 3.188], [7.129, 1.829, 8.169], [10.042, 1.882, 4.453], [0.435, 7.626, 4.266], [1.032, 2.933, 7.607], [8.448, 3.991, 3.931], [5.056, 10.334, 9.309], [4.857, 5.391, 0.6], [1.167, 0.352, 2.583], [6.056, 7.944, 7.766], [1.598, 5.133, 6.018], [8.568, 6.865, 2.961], [5.228, 7.049, 2.612], [1.016, 3.181, 0.578], [3.281, 3.83, 9.471], [5.021, 0.346, 6.556], [10.135, 8.445, 0.641], [7.482, 1.062, 5.207], [5.697, 2.557, 0.331], [5.997, 10.145, 1.683], [3.432, 1.805, 1.729], [7.953, 9.434, 8.896], [5.937, 8.505, 4.609], [9.103, 4.137, 6.953], [7.458, 7.041, 0.215], [4.207, 5.818, 8.048]], "O": [[8.769, 7.508, 1.303], [8.175, 5.432, 10.264], [8.035, 2.337, 4.178], [6.02, 5.682, 7.72], [0.318, 4.708, 7.31], [9.935, 2.509, 6.538], [7.252, 7.733, 9.104], [4.371, 7.633, 7.959], [4.051, 1.605, 5.664], [2.801, 5.944, 6.997], [2.133, 5.116, 4.258], [1.531, 9.113, 7.462], [1.233, 1.199, 4.386], [3.025, 0.211, 2.953], [1.284, 1.213, 8.131], [5.887, 6.809, 0.919], [3.397, 2.788, 3.235], [7.826, 3.435, 8.102], [8.174, 4.979, 2.52], [6.87, 7.192, 3.497], [9.146, 8.768, 7.666], [5.944, 4.3, 10.146], [10.325, 6.285, 3.244], [3.271, 7.829, 1.702], [8.418, 0.752, 8.603], [4.565, 5.304, 2.355], [0.945, 9.341, 1.521], [4.641, 9.438, 5.572], [7.017, 9.985, 4.566], [5.226, 9.04, 2.798], [4.172, 3.806, 7.972], [4.677, 4.354, 5.184], [0.716, 6.845, 5.831], [9.882, 0.717, 2.798], [5.833, 1.586, 9.32], [1.586, 3.436, 9.348], [3.971, 0.373, 7.955], [1.65, 1.635, 1.317], [6.483, 1.474, 6.555], [9.171, 9.564, 10.235], [6.629, 7.595, 6.095], [8.503, 5.789, 7.64], [6.145, 9.655, 0.024], [10.208, 3.6, 3.866], [2.15, 3.366, 6.275], [3.107, 9.749, 9.968], [7.329, 2.651, 1.017], [9.336, 8.384, 3.85], [1.498, 4.47, 1.583], [4.308, 7.401, 4.19], [1.869, 8.626, 4.153], [9.752, 3.103, 0.582], [3.657, 5.559, 9.775], [3.89, 3.02, 0.435], [5.095, 1.2, 1.478], [8.121, 4.769, 5.458], [9.187, 0.408, 5.193], [7.67, 10.281, 2.123], [0.887, 7.673, 10.062], [6.228, 9.724, 7.929]], "Y": [[8.838, 1.042, 0.754], [3.008, 7.963, 6.114], [0.014, 7.109, 7.955], [10.13, 0.124, 7.151]]}}, "structure_relaxed_by_dft": {"cubic_cell_side_angstrom": 10.449, "positions_angstrom": {"Al": [[2.284, 8.471, 0.477], [7.19, 5.976, 6.347], [7.179, 4.906, 8.843], [8.326, 4.098, 0.946], [0.829, 4.805, 3.092], [2.365, 10.317, 8.444], [8.611, 9.952, 3.588], [2.945, 1.462, 4.339], [3.768, 4.492, 3.717], [3.94, 3.281, 6.317], [3.402, 8.786, 3.197], [7.109, 1.833, 8.155], [10.027, 1.886, 4.468], [0.433, 7.611, 4.261], [1.025, 2.925, 7.595], [8.421, 3.982, 3.904], [5.035, 10.321, 9.303], [4.855, 5.377, 0.604], [1.166, 0.355, 2.58], [6.041, 7.935, 7.75], [1.594, 5.12, 6.01], [8.553, 6.853, 2.959], [5.207, 7.044, 2.6], [1.014, 3.173, 0.572], [3.278, 3.825, 9.46], [5.01, 0.334, 6.555], [10.13, 8.426, 0.652], [7.449, 1.066, 5.187], [5.69, 2.557, 0.332], [5.998, 10.121, 1.674], [3.431, 1.798, 1.733], [7.921, 9.427, 8.899], [5.924, 8.489, 4.597], [9.085, 4.133, 6.928], [7.451, 7.035, 0.216], [4.2, 5.808, 8.034]], "O": [[8.76, 7.496, 1.304], [8.173, 5.433, 10.233], [8.007, 2.334, 4.161], [6.001, 5.674, 7.703], [0.313, 4.693, 7.297], [9.92, 2.507, 6.498], [7.232, 7.719, 9.085], [4.358, 7.623, 7.95], [4.046, 1.601, 5.668], [2.807, 5.926, 6.974], [2.133, 5.097, 4.254], [1.52, 9.097, 7.461], [1.231, 1.194, 4.387], [3.024, 0.212, 2.951], [1.255, 1.208, 8.141], [5.88, 6.801, 0.914], [3.404, 2.78, 3.238], [7.82, 3.429, 8.083], [8.162, 4.979, 2.498], [6.857, 7.18, 3.487], [9.106, 8.758, 7.653], [5.949, 4.298, 10.127], [10.308, 6.268, 3.244], [3.287, 7.8, 1.711], [8.393, 0.755, 8.6], [4.568, 5.291, 2.356], [0.962, 9.32, 1.525], [4.615, 9.43, 5.543], [6.998, 9.965, 4.556], [5.218, 9.025, 2.786], [4.171, 3.8, 7.967], [4.691, 4.339, 5.18], [0.713, 6.827, 5.825], [9.869, 0.719, 2.795], [5.808, 1.591, 9.3], [1.587, 3.428, 9.328], [3.947, 0.376, 7.946], [1.655, 1.634, 1.31], [6.466, 1.47, 6.547], [9.171, 9.539, 10.215], [6.609, 7.587, 6.083], [8.476, 5.781, 7.607], [6.188, 9.662, 0.002], [10.184, 3.593, 3.849], [2.154, 3.358, 6.273], [3.123, 9.73, 9.968], [7.314, 2.648, 1.029], [9.323, 8.369, 3.847], [1.496, 4.465, 1.573], [4.303, 7.383, 4.185], [1.865, 8.613, 4.152], [9.733, 3.094, 0.56], [3.661, 5.552, 9.761], [3.893, 3.029, 0.447], [5.083, 1.183, 1.461], [8.102, 4.765, 5.43], [9.158, 0.412, 5.182], [7.665, 10.257, 2.122], [0.896, 7.655, 10.05], [6.193, 9.715, 7.905]], "Y": [[8.82, 1.036, 0.745], [2.995, 7.952, 6.112], [10.442, 7.105, 7.948], [10.104, 0.112, 7.135]]}}, "run_times": ["melt and quench on the learned potential PET-MAD-S 1.6 (with VASP's single points, to correct its pressure), 6 runs (100 atoms): 6,303 to 8,056 s each on 4 vCPUs (AMD EPYC).", "r²SCAN+rVV10 relaxation in VASP, 6 runs (100 atoms): 234 to 425 s each on 16 vCPUs (AMD EPYC).", "r²SCAN response to a field in VASP, 4 runs (100 atoms): 705 to 1,425 s each on 16 vCPUs (AMD EPYC, Intel Xeon).", "r²SCAN+rVV10 force constants in VASP, 4 runs (100 atoms): 387 to 675 s each on 16 vCPUs (AMD EPYC, Intel Xeon).", "r²SCAN+rVV10 elastic constants in VASP, 6 runs (100 atoms): 539 to 1,568 s each on 16 vCPUs (AMD EPYC).", "HSE06 levels in VASP, 4 runs (100 atoms): 163 to 217 s each on 16 vCPUs (AMD EPYC, Intel Xeon).", "r²SCAN optical spectrum in VASP, 4 runs (100 atoms): 409 to 784 s each on 16 vCPUs (AMD EPYC)."]}